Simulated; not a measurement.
{"subject": "a clean grain boundary", "material": "Ir (fcc)", "boundary": "Σ73 (830)[001] symmetric tilt boundary", "method": "Plane-wave PAW DFT in our DFT code, at 0 K, without vibrations or spin–orbit coupling. The cell is a periodic bicrystal of 120 atoms, with two equivalent boundaries about 14 Å apart. r²SCAN relaxed its atoms (to 0.01 eV/Å, from a shaken start in place of the program's test for saddles) and its third vector, with the other two held at r²SCAN's bulk lattice. The boundary's energy is the bicrystal's excess over the perfect crystal, on the same k-points in the plane. The work of separation is the energy to part one boundary into two faces in the same repeat, so it has no plastic work and no larger reconstruction. The faces are as the cut leaves them, and may keep part of the boundary. r²SCAN relaxed the faces on a coarser mesh, and their energy is on the bicrystal's. The values in PBEsol and RPBE are single points on r²SCAN's structures, scaled evenly to each method's own bulk volume. The bicrystal's mesh has 56 k-points, a Gaussian smearing of 0.15 eV is extrapolated to none, and the smooth cutoff's middle is 570 eV in r²SCAN, 450 eV in PBEsol and 450 eV in RPBE. The search for lower electronic states was on for these energies.", "search": "Potentials only proposed the structures. 1,518 trials, many with annealing, varied the grains' slide and the boundary's number of atoms, in repeats of up to 2 coincidence cells. Most ran on the learned potential NEP89, and the learned potential PET-MAD ranked the best. The first two searches, which were independent, ended on the same energy. r²SCAN relaxed 6 candidates, and this is the lowest that ended soundly, or the simplest within 0.003 J/m² plus 0.7% of it. The cut is the weakest that the potential found among 97 flat and wavy ones, with the two weakest compared in r²SCAN.", "lab_check": "This sort missed its lab check, of clean boundaries in metals. The median of three of our higher-energy boundaries stood for a polycrystal. The energies were measured hot, and ours are at 0 K. Works of separation are unchecked.", "our_tests": "These are of samples from all our crystals. Of 62 boundaries searched again, about three times as long and from other seeds, 4 fell by 3 to 5% in energy and no other by over 1%. In 30, grains 1.7 times as thick changed the energy by 1.3% on average (at most 6.5%), and the excess volume by 0.03 Å (10% of its mean). Relaxing 13 again, with no symmetry and the program's own tolerances and test for saddles, left 12 within 0.5%, while one grain of the other transformed. On six, VASP's r²SCAN was within 3% of our DFT code's in the work of separation, and in the energy within 4%, or 0.003 J/m² for a twin of 0.02.", "geometry": {"relation": "The upper grain is the lower one turned by 180° about the boundary's normal.", "disorientation_deg": 41.1, "lower_grain's_directions": {"x": "[001]", "y": "[3-80]"}, "r²SCAN_lattice_constants_A": [3.845, 3.845, 3.845], "in_series": ["symmetric tilt about [001], at 41.1° (the tilt angle, which is 0° on (100))"]}, "boundary_energy_J_m2": {"r²SCAN": 1.876, "PBEsol": 2.045, "RPBE": 1.715}, "work_of_separation_J_m2": {"r²SCAN": 4.83, "PBEsol": 5.09, "RPBE": 3.93}, "agreement": "The methods agree on the sign of the boundary's energy, and span 18% of r²SCAN's value. The methods agree on the sign of the work of separation, and span 24% of r²SCAN's value.", "r²SCAN_form": {"about": "A bond joins atoms within 3.28 Å. An atom is disturbed if its nearest shells, of twelve or more atoms, lie, as a root mean square, over a tenth of the shortest bond from their places in either grain. A hole's radius is the distance from its middle to the nearest nucleus. Counts are for one boundary.", "excess_volume_A3_per_A2": 0.42, "repeat_in_coincidence_cells": 1, "repeat's_area_A2": 63.2, "the_boundary's_plane_is": "no mirror or glide plane", "disturbed_atoms_per_nm2": 33.3, "net_bonds_missing_per_nm2": 25.3, "bonds_cut_in_separation_per_nm2": 34.8, "shortest_distances_A": {"bicrystal": {"Ir–Ir": 2.36}, "bulk": {"Ir–Ir": 2.72}}, "roomiest_hole's_radius_A": {"bicrystal": 2.23, "bulk": 1.92}}, "r²SCAN_sites": {"about": "The 12 most disturbed of the boundary's unlike sites, and then the bulk's.", "columns": ["element", "height_over_the_boundary_A", "in_each_repeat", "bonds", "shortest_bond_A", "mean_bond_A", "voronoi_volume_A3", "bader_charge_e"], "rows": [["Ir", 0.32, 1, 12, 2.58, 2.87, 16.7, -0.02], ["Ir", 0.43, 1, 10, 2.53, 2.76, 15.8, -0.06], ["Ir", -0.78, 1, 10, 2.6, 2.76, 16.3, -0.03], ["Ir", -0.75, 1, 11, 2.51, 2.78, 15.4, -0.05], ["Ir", 0.42, 1, 11, 2.48, 2.76, 14.9, -0.06], ["Ir", -0.69, 1, 10, 2.36, 2.67, 14.3, -0.03], ["Ir", 1.75, 1, 10, 2.58, 2.68, 15.2, -0.01], ["Ir", 0.99, 1, 10, 2.71, 2.77, 17.1, 0.0], ["Ir", -1.28, 1, 10, 2.71, 2.75, 16.7, 0.0], ["Ir", 0.92, 1, 10, 2.71, 2.74, 16.4, 0.0], ["Ir", 1.58, 1, 10, 2.36, 2.72, 15.2, 0.01], ["Ir", -1.18, 1, 10, 2.7, 2.73, 16.3, -0.02], ["Ir", "bulk", null, 12, 2.72, 2.72, 14.2, 0.0]]}, "r²SCAN_other_forms": [{"repeat_in_coincidence_cells": 2, "boundary_energy_J_m2": 1.912, "excess_volume_A3_per_A2": 0.42}, {"repeat_in_coincidence_cells": 2, "boundary_energy_J_m2": 1.942, "excess_volume_A3_per_A2": 0.41}], "r²SCAN_structure": {"about": "The relaxed bicrystal, in Cartesian Å. One boundary lies at z = 13.92, and the other at about 0.", "cell": [[3.845, 0.0, 0.0], [-1.922, 16.426, 0.0], [0.0, 0.0, 27.835]], "atoms": ["Ir 0.00 1.66 0.32", "Ir 0.00 13.51 0.42", "Ir 0.00 7.52 0.43", "Ir 1.92 11.62 0.92", "Ir 1.92 5.59 0.99", "Ir 0.00 15.87 1.58", "Ir 0.00 9.86 1.67", "Ir 0.00 3.81 1.75", "Ir 1.92 14.10 2.11", "Ir 1.92 8.03 2.18", "Ir 1.92 1.97 2.34", "Ir 0.00 12.31 2.74", "Ir 0.00 6.27 2.80", "Ir 0.00 0.14 3.18", "Ir 1.92 10.48 3.39", "Ir 1.92 4.45 3.48", "Ir 0.00 14.76 3.95", "Ir 0.00 8.70 4.07", "Ir 0.00 2.63 4.19", "Ir 1.92 12.97 4.56", "Ir 1.92 6.92 4.66", "Ir 1.92 0.85 4.91", "Ir 0.00 11.16 5.20", "Ir 0.00 5.12 5.30", "Ir 1.92 15.46 5.66", "Ir 1.92 9.38 5.86", "Ir 1.92 3.33 5.97", "Ir 0.00 13.62 6.38", "Ir 0.00 7.58 6.52", "Ir 0.00 1.52 6.71", "Ir 1.92 11.85 7.01", "Ir 1.92 5.81 7.11", "Ir 0.00 16.15 7.42", "Ir 0.00 10.05 7.69", "Ir 0.00 4.00 7.79", "Ir 1.92 14.33 8.11", "Ir 1.92 8.27 8.34", "Ir 1.92 2.21 8.48", "Ir 0.00 12.52 8.84", "Ir 0.00 6.48 8.97", "Ir 0.00 0.39 9.17", "Ir 1.92 10.75 9.49", "Ir 1.92 4.69 9.56", "Ir 0.00 14.99 9.88", "Ir 0.00 8.94 10.17", "Ir 0.00 2.90 10.26", "Ir 1.92 13.20 10.65", "Ir 1.92 7.14 10.82", "Ir 1.92 1.09 10.94", "Ir 0.00 11.41 11.35", "Ir 0.00 5.37 11.44", "Ir 1.92 15.69 11.66", "Ir 1.92 9.61 11.92", "Ir 1.92 3.56 11.94", "Ir 0.00 13.85 12.46", "Ir 0.00 7.80 12.64", "Ir 0.00 1.83 12.73", "Ir 1.92 12.00 13.14", "Ir 1.92 5.88 13.17", "Ir 0.00 16.33 13.22", "Ir 1.92 14.77 14.24", "Ir 1.92 2.92 14.33", "Ir 1.92 8.91 14.35", "Ir 0.00 4.81 14.84", "Ir 0.00 10.83 14.91", "Ir 1.92 0.56 15.49", "Ir 1.92 6.57 15.58", "Ir 1.92 12.62 15.67", "Ir 0.00 2.33 16.03", "Ir 0.00 8.39 16.09", "Ir 0.00 14.45 16.25", "Ir 1.92 4.11 16.66", "Ir 1.92 10.16 16.72", "Ir 1.92 16.29 17.10", "Ir 0.00 5.94 17.31", "Ir 0.00 11.97 17.40", "Ir 1.92 1.67 17.87", "Ir 1.92 7.72 17.99", "Ir 1.92 13.79 18.11", "Ir 0.00 3.45 18.48", "Ir 0.00 9.50 18.57", "Ir 0.00 15.57 18.83", "Ir 1.92 5.26 19.12", "Ir 1.92 11.31 19.22", "Ir 0.00 0.97 19.58", "Ir 0.00 7.05 19.77", "Ir 0.00 13.10 19.89", "Ir 1.92 2.81 20.30", "Ir 1.92 8.85 20.44", "Ir 1.92 14.90 20.62", "Ir 0.00 4.57 20.92", "Ir 0.00 10.61 21.03", "Ir 1.92 0.28 21.33", "Ir 1.92 6.38 21.61", "Ir 1.92 12.42 21.71", "Ir 0.00 2.10 22.03", "Ir 0.00 8.16 22.26", "Ir 0.00 14.22 22.40", "Ir 1.92 3.91 22.76", "Ir 1.92 9.95 22.89", "Ir 1.92 16.04 23.09", "Ir 0.00 5.68 23.41", "Ir 0.00 11.73 23.48", "Ir 1.92 1.43 23.80", "Ir 1.92 7.48 24.08", "Ir 1.92 13.53 24.17", "Ir 0.00 3.23 24.57", "Ir 0.00 9.29 24.73", "Ir 0.00 15.34 24.85", "Ir 1.92 5.01 25.27", "Ir 1.92 11.06 25.35", "Ir 0.00 0.74 25.58", "Ir 0.00 6.82 25.84", "Ir 0.00 12.87 25.85", "Ir 1.92 2.57 26.37", "Ir 1.92 8.63 26.55", "Ir 1.92 14.60 26.65", "Ir 0.00 4.42 27.06", "Ir 0.00 10.54 27.08", "Ir 1.92 0.09 27.14"]}, "run_times": ["search for the boundary's low forms, on the learned potential NEP89 (in LAMMPS) and the learned potential PET-MAD, 2 runs: 1,281 to 1,407 s each on 16 vCPUs (AMD EPYC).", "r²SCAN relaxation of the bulk, in our DFT code (1 atoms): 14 s on 16 vCPUs (AMD EPYC).", "r²SCAN relaxation of one form of the boundary, with single points of it and of the perfect crystal, in our DFT code, 3 runs (120 to 124 atoms): 1,079 to 1,410 s each on 16 vCPUs (AMD EPYC).", "r²SCAN relaxation of one form of the boundary, with single points of it and of the perfect crystal, in our DFT code, 3 runs (238 to 242 atoms): 1,936 to 3,055 s each on 32 vCPUs (AMD EPYC).", "r²SCAN single points of the bicrystal and the perfect crystal, in our DFT code, 3 runs (120 to 238 atoms): 2,837 to 4,833 s each on 32 vCPUs (AMD EPYC, Intel Xeon).", "search for the weakest cut, on the learned potential PET-MAD (120 atoms): 184 s on 16 vCPUs (AMD EPYC).", "r²SCAN relaxation and single point of the cleaved cell, in our DFT code, 2 runs (120 atoms): 5,050 to 5,740 s each on 32 vCPUs (AMD EPYC).", "PBEsol relaxation of the bulk, in our DFT code (1 atoms): 16 s on 16 vCPUs (AMD EPYC).", "PBEsol single points of the bicrystal and the perfect crystal, in our DFT code (120 atoms): 2,155 s on 16 vCPUs (AMD EPYC).", "PBEsol single point of the cleaved cell, in our DFT code (120 atoms): 1,103 s on 32 vCPUs (AMD EPYC).", "RPBE relaxation of the bulk, in our DFT code (1 atoms): 12 s on 16 vCPUs (AMD EPYC).", "RPBE single points of the bicrystal and the perfect crystal, in our DFT code (120 atoms): 1,451 s on 16 vCPUs (AMD EPYC).", "RPBE single point of the cleaved cell, in our DFT code (120 atoms): 978 s on 32 vCPUs (AMD EPYC).", "r²SCAN single points of the bicrystal and the perfect crystal, in our DFT code, in which at least one calculation stopped for want of memory, 2 runs: 1,020 to 1,481 s each on 32 vCPUs (Intel Xeon)."]}